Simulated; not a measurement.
{"formula": "Na2CdSnO4", "space_group": "P2/m", "property": "relaxed structure and formation energy", "method": {"name": "r²SCAN", "program": "dft", "known_error": "On oxides and halides in our tests, it missed measured formation enthalpies by 0.07 eV per atom and volumes by 1% on average. Its competing phases and elements may have used any of our builds. Put on one zero, their energies agreed within 0.13 meV per atom in nine of ten, but about one magnetic run in fifty ended in another state."}, "notes": ["A learned potential took the relaxation's first steps, and DFT finished it. No distortion of lower symmetry was looked for, except any that an order of spins or orbitals brings, so the crystal may be unstable against one.", "The values with spin–orbit coupling rest on a further run, with no atom moved. All the others leave it out.", "The hull is built from a list of measured and predicted phases of these elements, in the same method. Most of those were relaxed by a learned potential and then loosely by DFT, which in a few left the potential's cell as it was.", "A label such as Na1 counts that element's sites, in the structure's order.", "The formation energy is relative to bcc Na, hcp Cd, grey Sn and O₂ molecules.", "Our list of phases has no other structure of this formula, so none was compared.", "The gap of an oxide of Zn, Cd, In or tetravalent Sn in r²SCAN is often half the real one."], "structure": {"cell": {"a": 5.731, "b": 3.219, "c": 5.751, "beta": 109.73}, "sites": [["Na", "1a", 0, 0, 0], ["Na", "1e", 0.5, 0.5, 0], ["Cd", "1f", 0, 0.5, 0.5], ["Sn", "1g", 0.5, 0, 0.5], ["O", "2m", 0.2738, 0, 0.7105], ["O", "2n", 0.2842, 0.5, 0.2836]], "relaxed_in": "r²SCAN", "before_relaxation": {"source": "a calculated one from the Alexandria database", "space_group": "P2/m", "cell": {"a": 5.822, "b": 3.266, "c": 5.862, "beta": 109.87}, "sites": [["Na", "1a", 0, 0, 0], ["Na", "1e", 0.5, 0.5, 0], ["Cd", "1f", 0, 0.5, 0.5], ["Sn", "1g", 0.5, 0, 0.5], ["O", "2m", 0.2742, 0, 0.7095], ["O", "2n", 0.2838, 0.5, 0.2829]]}}, "values": {"formation_energy_eV_per_atom": -1.73, "energy_above_hull_meV_per_atom": 28, "cohesive_energy_eV_per_atom": 3.96, "band_gap_eV": 1.84, "gap_is_direct": false, "least_direct_gap_eV": 1.86, "density_g_per_cm3": 5.67, "volume_Å3_per_atom": 12.48, "magnetic_order": "none", "formation_energy_with_spin_orbit_eV_per_atom": -1.726, "band_gap_with_spin_orbit_eV": 1.84, "least_direct_gap_with_spin_orbit_eV": 1.86, "dimensions_of_bonding": 3, "is_polar": false, "nearest_neighbours_Å": {"Sn–O": 2.05, "Cd–O": 2.29, "Na–O": 2.36}, "neighbours": {"Na1": "6 O (4 at 2.47 and 2 at 2.65 Å) [NaO₆ octahedron, angles 81 to 99°]", "Na2": "6 O at 2.36 Å [NaO₆ octahedron, angles 79 to 101°]", "Cd": "6 O (4 at 2.29 and 2 at 2.36 Å) [CdO₆ octahedron, angles 79 to 101°]", "Sn": "6 O (2 at 2.05 and 4 at 2.15 Å) [SnO₆ octahedron, angles 83 to 97°]", "O1": "1 Sn at 2.05 Å, 2 Cd at 2.29 Å and 3 Na (2 at 2.36 and 1 at 2.65 Å)", "O2": "2 Sn at 2.15 Å, 3 Na (1 at 2.36 and 2 at 2.47 Å) and 1 Cd at 2.36 Å"}, "shortest_distances_of_other_pairs_Å": {"Na–Na": 3.22, "Cd–Cd": 3.22, "Sn–Sn": 3.22, "Cd–Sn": 3.29, "Na–Cd": 3.3, "Na–Sn": 3.3}, "lowest_mixture_of_other_formulas": [{"formula": "Na2SnO3", "space_group": "C2/m", "share_of_atoms": 0.75, "formation_energy_eV_per_atom": -1.925, "structure_is_from": "the Materials Project"}, {"formula": "CdO", "space_group": "Fm-3m", "share_of_atoms": 0.25, "formation_energy_eV_per_atom": -1.257, "structure_is_from": "the Materials Project"}], "energy_above_that_mixture_meV_per_atom": 28}, "notes_on_the_results": {"notes": ["Through its 6 O, Na1 shares edges with 6 Na, 4 Cd and 2 Sn, and corners with 6 Sn. Through its 6 O, Na2 shares edges with 6 Na, 2 Cd and 4 Sn, and corners with 6 Cd. Through its 6 O, Cd shares edges with 6 Na, 2 Cd and 4 Sn, and corners with 6 Na. Through its 6 O, Sn shares edges with 6 Na, 4 Cd and 2 Sn, and corners with 6 Na.", "No moments survive from a start with parallel spins.", "The band gap is indirect, from the zone-boundary point k = (0, 0, 0.5) to Γ. The least direct gap lies at Γ. Here k is in the reciprocal axes of the conventional cell."]}, "run_times": {"relaxation_and_ground_state": ["The learned potential PET-MAD, first guess at the structure, which DFT may not use (8 atoms): 11 s on 4 vCPUs (AMD EPYC).", "r²SCAN single point, 3 runs (8 atoms): from 5 s (54 k-points) to 25 s (384 k-points) on 4 vCPUs (Intel Xeon), summing to 45 s.", "r²SCAN relaxation (8 atoms, 96 k-points, 5 steps): 19 s on 4 vCPUs (Intel Xeon).", "r²SCAN single point with band energies, 2 runs (8 atoms, 96 k-points): 10 s (bands at 10 k-points) and 16 s (bands at 185 k-points) on 4 vCPUs (Intel Xeon).", "r²SCAN+SOC single point with band energies (8 atoms, 54 k-points, bands at 13 k-points): 10 s on 4 vCPUs (Intel Xeon).", "Together these used 7.4 vCPU-minutes."]}}